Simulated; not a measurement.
{"formula": "Pb2V2O5(SeO3)2", "space_group": "P-1", "property": "Bader charges", "method": {"name": "r²SCAN, with Bader's analysis of the density", "program": "our DFT code", "known_error": "In our tests on over 100 crystals, our DFT code's and VASP's mean charges of an element differed by 0.01 e in the median, and by about 0.3 e at most, in perchlorates, where our DFT code's match a calculation with all the electrons."}, "notes": ["Sites are numbered by element in the order of the structure's list, and are given only where an element's atoms differ by 0.05 e or more.", "A Bader charge is not an oxidation state: in a salt it's usually smaller, and in an alloy it also counts how the atoms share the space.", "Our own script averages the atoms' charges, and gives any maximum of the density on a bond between two like atoms of a non-metal or metalloid to those atoms.", "The values leave out spin–orbit coupling.", "The remaining notes are on the crystal's structure and ground state.", "In our tests on thirteen oxides of pentavalent V, the gap in r²SCAN was from 13% narrower than the measured one to 30% wider, and more often wider."], "structure": {"cell": {"a": 6.864, "b": 7.191, "c": 9.865, "alpha": 96.62, "beta": 93.55, "gamma": 95.54}, "sites": [["Pb", "2i", 0.1308, 0.4494, 0.2516], ["Pb", "2i", 0.1761, 0.1435, 0.8937], ["V", "2i", 0.333, 0.9433, 0.2474], ["V", "2i", 0.3403, 0.8387, 0.5507], ["Se", "2i", 0.3347, 0.661, 0.9525], ["Se", "2i", 0.3407, 0.4032, 0.5993], ["O", "2i", 0.119, 0.75, 0.9224], ["O", "2i", 0.1204, 0.7327, 0.532], ["O", "2i", 0.1345, 0.7827, 0.2253], ["O", "2i", 0.23, 0.3945, 0.7458], ["O", "2i", 0.2575, 0.1216, 0.1764], ["O", "2i", 0.2659, 0.471, 0.0364], ["O", "2i", 0.3328, 0.0226, 0.4328], ["O", "2i", 0.3666, 0.9745, 0.7078], ["O", "2i", 0.4472, 0.7008, 0.3709], ["O", "2i", 0.4512, 0.819, 0.0893], ["O", "2i", 0.4609, 0.6306, 0.6261]], "relaxed_in": "r²SCAN", "starting_structure": "a measured one from the Crystallography Open Database"}, "values": {"mean_charges_e": {"Pb": 1.54, "V": 2.29, "Se": 2.09, "O": -1.08}, "charges_of_unlike_sites_e": {"O1": -1.15, "O2": -0.86, "O3": -1.0, "O4": -1.15, "O5": -0.94, "O6": -1.16, "O7": -1.1, "O8": -1.05, "O9": -1.16, "O10": -1.14, "O11": -1.12}, "mean_basin_volumes_Å3": {"Pb": 21.7, "V": 6.7, "Se": 13.9, "O": 14.0}}, "ground_state": {"method": "r²SCAN", "program": "our DFT code", "energy_above_hull_meV_per_atom": 0, "magnetic_order": "none"}, "run_times": {"this_property": ["Our DFT code, r²SCAN single point with Bader charges (34 atoms, 96 k-points): 40 s on 16 vCPUs (AMD EPYC)."]}}